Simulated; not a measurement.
{"formula": "Sr3Fe2ZrO9", "space_group": "P-3m1", "property": "orbital make-up of the electronic states", "method": {"name": "r²SCAN+U (U = 2.5 eV on Fe), with Löwdin's projections of the states", "program": "our DFT code", "known_error": "In our tests on eleven compounds of Cr to Ni, VASP's U, which acts on other orbitals than our DFT code's, gave the d states 1 to 9 points more of the valence edge, in one made the lowest empty state another band's, and moved the d states' centre up by up to 0.4 eV and the anion's p down by up to 0.6 in the five where those were compared, while another choice of orbitals often changes a share by 10 to 60% of itself."}, "notes": ["Our DFT code projects the states on free atoms' orbitals, made orthogonal by Löwdin's method, and our own script averages over energy, so counts and shares are approximate.", "A shell's centre is the mean energy of the middle 80% of its filled states, over all its element's atoms, and its marks are the means around their 10% and 90% points. Its count includes its share of the bonds, so a formally empty shell has one too.", "What a shell has below the lowest energy that is counted, as in the 2s bands of N, O and F, is left out, so its count can be short.", "Energies are from the Fermi level, and states are counted down to −12 eV. A shell may have gaps between its marks, so its centre is a mean and needn't be a level. Weight in a distant band can pull a mark far out, and the centre too.", "The U lowers the filled states of the shell that it acts on and raises the empty ones, so these figures depend on its size.", "Densities of states are of both spins, and are converged to about 5%, except beside narrow peaks and in dips. Those at the Fermi level are averaged over about 0.1 eV, so beside a steep edge they take in its tail.", "The rest of the states lies in shells that aren't named, such as most elements' outer s, or in no orbital, as between the atoms. Most metals' empty p shells aren't projected on, so their neighbours' counts and shares take in part of that weight.", "The empty d shell of Sr is projected on for the shares, and not for the counts.", "The d shell of Sr is wide enough to take in part of the neighbours' states, so its weight at the Fermi level can be too high.", "The remaining notes are on the crystal's structure and ground state.", "r²SCAN+U can choose the wrong magnetic order, or give one to a crystal that really has none."], "caution": "The crystal's structure or ground state is in some doubt; see the notes after the results.", "values": {"filled_shells": {"Fe 3d": {"electrons_per_atom": 5.6, "centre_eV": -5.94, "lower_mark_eV": -7.1, "upper_mark_eV": -2.3}, "Zr 4d": {"electrons_per_atom": 1.9, "centre_eV": -3.54, "lower_mark_eV": -5.2, "upper_mark_eV": -1.8}, "O 2p": {"electrons_per_atom": 5.1, "centre_eV": -2.49, "lower_mark_eV": -5.0, "upper_mark_eV": -0.8}}, "states_at_the_fermi_level_per_eV_per_atom": 0.056, "mean_states_per_eV_per_atom_in_ranges_from_the_fermi_level": {"−1.5 to 0 eV": 0.65, "−0.3 to 0 eV": 0.14, "0 to 0.3 eV": 0.032, "0 to 1.5 eV": 0.089}, "shares_at_the_fermi_level_percent": {"O 2p": 72, "Fe 3d": 20, "Zr 4d": 1, "the rest": 6}, "states_at_the_fermi_level_per_eV_per_atom_of_its_element": {"Sr 4d": 0.001, "Fe 3d": 0.085, "Zr 4d": 0.012, "O 2p": 0.067}}, "structure": {"cell": {"a": 5.574, "c": 6.845}, "sites": [["Sr", "1a", 0, 0, 0], ["Sr", "2d", "1/3", "2/3", 0.3203], ["Fe", "2d", "1/3", "2/3", 0.8379], ["Zr", "1b", 0, 0, 0.5], ["O", "3e", 0.5, 0, 0], ["O", "6i", 0.1719, 0.8281, 0.6766]], "relaxed_in": "r²SCAN+U (U = 2.5 eV on Fe)", "starting_structure": "a calculated one from the Alexandria database"}, "ground_state": {"method": "r²SCAN+U", "program": "our DFT code", "energy_above_hull_meV_per_atom": 29, "magnetic_order": "ferromagnetic"}, "notes_on_the_results": {"notes": ["Within 1.5 eV of the Fermi level the density of states, per eV and atom and averaged over about 0.1 eV, is highest (1.27) at −1.45 eV. It stays above half of that from −2.33 to −0.83 eV, which reaches beyond those 1.5 eV. Within 1.5 eV of the Fermi level it is lowest (0.029) at +0.15 eV.", "The remaining notes are on the crystal's structure and ground state.", "The Fe ions lie on a symmetry axis and, by a rough count from the net moment, may have their d level partly filled, and no run started from a Jahn–Teller distortion that alternates from ion to ion. So r²SCAN+U could have missed a gap that needs such a distortion, or an order of the orbitals or charges.", "The electrons with a U may settle in several states, and this is the lowest that a search found in this cell.", "The crystal comes out as a metal with its U, which suits insulators: a U favours moments, and an order of charges or orbitals that would open a gap can be missed."]}, "run_times": {"this_property": ["Our DFT code, r²SCAN+U single point with density of states, 2 runs (15 atoms, 320 k-points, 1,960-point k-mesh for the density of states, spin-polarised): 50 to 57 s each on 16 vCPUs (AMD EPYC).", "Of these, the runs added for the analysis of the shells (methods run: r²SCAN+U) used 15 vCPU-minutes.", "Of these, the runs added for the analysis of the Fermi level (methods run: r²SCAN+U) used 13 vCPU-minutes.", "A calculation may also rest on runs that weren't added for it."]}}